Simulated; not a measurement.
{"formula": "Hg(NO3)I", "space_group": "Pnma", "property": "one free layer's structure and bands, and the energy to peel it off the crystal", "method": {"name": "r²SCAN+rVV10, with HSE06 for the gap that is marked so", "program": "dft", "known_error": "In our tests its exfoliation energies lay within the wide scatter of measurements for three crystals and 35% under the one measurement for a fourth, the gaps of 11 monolayers were on average a fifth narrower than tunnelling spectra give on a substrate (which itself narrows them), and the ionisation energies of three dichalcogenides were within 0.15 eV of the usual values on a substrate, so that with the narrow gaps their affinities came out 0.4 to 0.6 eV too large, while wide-gap BN's ionisation energy was 1.5 eV too small. Those tests were all without HSE06."}, "notes": ["Here k is in the reciprocal vectors of the layer's cell.", "The layer's other figures leave out spin–orbit coupling.", "The shortest contact between the crystal's layers is I–O.", "The layer was relaxed with about 14 Å of vacuum between its images, keeping its symmetry, and wasn't tested for distortions or unstable vibrations. Its cell is converged to about 0.3% by its stress, with any steps made between relaxations in fixed cells.", "The space group and the ground state are the bulk crystal's, as are the sizes of the errors in the later notes, though their warnings about the method hold for the layer too.", "The remaining notes are on the crystal's structure and ground state.", "The gap in r²SCAN+rVV10 is typically 20 to 30% too narrow, by our tests."], "caution": "Some of these results are doubtful; see the notes after them.", "structure": {"free_layer": {"layer_group_in_its_standard_setting": "pm2_1b", "cell": {"a": 5.184, "b": 7.182, "gamma": 90.0}, "columns": ["element", "x", "y", "height_Å"], "atoms": [["Hg", 0.0, 0.6282, -0.201], ["Hg", 0.0, 0.1282, 0.201], ["N", 0.5, 0.8052, -1.172], ["N", 0.5, 0.3052, 1.172], ["I", 0.0, 0.3483, -2.008], ["I", 0.0, 0.8483, 2.008], ["O", 0.2897, 0.8709, -1.552], ["O", 0.7103, 0.8709, -1.552], ["O", 0.5, 0.6668, -0.378], ["O", 0.5, 0.1668, 0.378], ["O", 0.2897, 0.3709, 1.552], ["O", 0.7103, 0.3709, 1.552]], "relaxed_in": "r²SCAN+rVV10"}, "bulk_crystal": {"cell": {"a": 7.268, "b": 5.248, "c": 12.547}, "sites": [["Hg", "4c", 0.0949, 0.25, 0.2351], ["N", "4c", 0.071, 0.25, 0.845], ["I", "4c", 0.3727, 0.25, 0.0932], ["O", "4c", 0.4376, 0.25, 0.72], ["O", "8d", 0.1354, 0.0423, 0.8765]], "relaxed_in": "r²SCAN+rVV10", "starting_structure": "a calculated one from the Materials Project"}}, "values": {"exfoliation_energy_meV_per_Å2": 12.7, "exfoliation_energy_meV_per_atom": 40, "layer_band_gap_eV": 2.86, "layer_gap_is_direct": null, "layer_least_direct_gap_eV": 2.93, "layer_least_direct_gap_at": "Γ", "layer_band_gap_hse06_eV": 4.02, "layer_band_gap_with_spin_orbit_eV": 2.78, "layer_ionisation_energy_eV": 6.85, "layer_electron_affinity_eV": 3.99, "layer_magnetic_order": "none", "layer_thickness_between_outermost_nuclei_Å": 4.02, "layer_strain_when_freed_percent": -1.2, "layer_spacing_in_the_crystal_Å": 6.27, "shortest_contact_between_layers_Å": 3.4}, "ground_state": {"method": "r²SCAN+rVV10", "program": "dft", "energy_above_hull_meV_per_atom": 0, "magnetic_order": "none"}, "notes_on_the_results": {"notes": ["The layer's gap comes out indirect, with its valence top at a point near k = (0.5, 0.4) and its conduction bottom at Γ, but by under 0.1 eV, too little for the method to settle.", "In HSE06, by the DFT code, at the same positions and without spin–orbit coupling, the layer's gap is 4.02 eV, direct or nearly so. The crystal's gap in HSE06 is 3.62 eV.", "In the DFT code's r²SCAN+rVV10, the layer's gap is 2.78 eV with spin–orbit coupling and 2.86 eV without."]}, "run_times": {"this_property": ["r²SCAN+rVV10 single point, 10 runs (24 atoms, 60 k-points): 8 to 19 s each on 16 vCPUs (AMD EPYC), summing to 2.4 min.", "r²SCAN+rVV10 single point, 3 runs (12 atoms, cell with vacuum): from 16 s (12 k-points) to 29 s (20 k-points) on 4 vCPUs (AMD EPYC), summing to 64 s.", "r²SCAN+rVV10 relaxation in a fixed cell, 4 runs (12 atoms, 20 k-points, cell with vacuum): from 11 s (5 steps) to 19 s (8 steps) on 16 vCPUs (AMD EPYC), summing to 60 s.", "r²SCAN+rVV10 single point with band energies, 2 runs (12 atoms, bands at 35 k-points, cell with vacuum): 16 s (20 k-points) and 16 s (16 k-points) on 16 vCPUs (AMD EPYC).", "r²SCAN+rVV10 single point with band energies, 2 runs (12 atoms, bands at 12 k-points, cell with vacuum): 30 s (16 k-points) and 33 s (20 k-points) on 4 vCPUs (AMD EPYC).", "HSE06 single point with band energies, 2 runs: 28 s (12 atoms, 18 k-points, bands at 2 k-points) and 32 s (24 atoms, 30 k-points, bands at 3 k-points) on 32 vCPUs (AMD EPYC).", "r²SCAN+rVV10+SOC single point with band energies (12 atoms, 12 k-points, bands at 13 k-points, cell with vacuum): 20 s on 16 vCPUs (AMD EPYC).", "Together these used 1.8 vCPU-hours."]}}